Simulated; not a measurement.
{"material": "Cu₃Au(111) on KCl(110) (rock salt structure)", "family": "metal films on oxides and halides", "design": {"metal": "Cu3Au(111)", "substrate": "KCl(110)"}, "interface": "Cu₃Au(111) on KCl(110) (rock salt structure)", "metal_structure": "L1₂", "model": "A clean film on a clean face, at 0 K. It is strained to a common cell with at least six of its atoms to a layer, and never to a smaller one or a multiple of that, even where the two lattices match, so it usually meets the face at many different sites. The work of adhesion is the work to part them, or twice the metal's surface energy if that is less. The contact angle follows from it by the Young–Dupré equation.", "method": "r²SCAN+rVV10 with PAW at 450 eV, in the DFT code. The learned potential PET-MAD searched for the face's reconstruction and the film's placing, and DFT relaxed the lowest that it found, with the ceramic's lower half held and the film's outer layers rigid. There is no dipole correction. Each material's crystal and surface energy, and an insulator's band edges, were calculated once beforehand, and aren't among this design's timed runs.", "check_against_measurements": {"summary": "The work of adhesion was compared with published wetting, mostly read at second hand (Harding 1970, Ogino 1973, Li 1992, Gladkikh 2015, and others). Nearly all is of liquid drops, whose works were divided by 0.78, the median ratio of the liquids' measured tensions to the calculated surface energies. On 46 pairs, changes were 0.73 J/m² off, against 0.84 for predicting none, but changes of substrate alone were no better than predicting none, and Fe, Co and Ni on silica came out about 1 J/m² too low. So the least change is supported only for a change of metal. A single contact angle, fitted to all pairs, does better, at 0.60. Pairs that reacted in the laboratory were left out, though some are allowed here, such as Ti on MgO. The angle was not scored, and the height and the barrier are unchecked. Three pairs that were found later, on Y₂O₃ and BaTiO₃, were missed by 0.4 to 0.6 J/m², and leave those figures nearly as they are. Only 16 of the listed crystals were compared, so the rest are unchecked, as are films of Sb, Bi and compounds.", "properties": {"work of adhesion": {"bar": "missed, with an error in a change of 0.73 J/m² where at most 0.45 was allowed, and 73% of signs right where 80% were needed", "least_change_taken_as_resolved": "0.8 J/m²"}}, "failed": {"a work of adhesion's change between two substrates": "an error in a change of 0.68 J/m², against a bar of 0.45 and 0.60 for predicting no change"}}, "known_limit": "The work to part is the strained film's, while the metal's surface energy is the unstrained one. The contact angle, the cap on the work of adhesion and any interface energy therefore mix the two, and may be biased where the strain changes the film's area by over 5%, as it does in this cell. The size of that bias wasn't calculated.", "warnings": ["The film is perfectly ordered, and none of its elements is let gather at a face. Its contact angle is only formal."], "work_of_adhesion_J_per_m2": 0.46, "work_to_part_J_per_m2": 0.46, "work_to_part_before_sides_relax_J_per_m2": 0.53, "work_to_part_by_PET_MAD_J_per_m2": 0.24, "given_back_as_sides_relax_J_per_m2": {"film": 0.06, "ceramic": 0.01}, "contact_angle_degrees": 136, "metal_surface_energy_J_per_m2": 1.63, "ceramic_surface_energy_mean_of_both_faces_J_per_m2": 0.36, "first_layer_above_highest_ceramic_atom_angstrom": 2.75, "first_layer_to_nearest_ceramic_atom": {"Au–K": {"least_angstrom": 3.54, "mean_angstrom": 3.95, "film_atoms": 5, "film_atoms_near_the_least": 3, "near_means_within_angstrom": 0.35}, "Au–Cl": {"least_angstrom": 3.52, "mean_angstrom": 3.86, "film_atoms": 5, "film_atoms_near_the_least": 3, "near_means_within_angstrom": 0.35}, "Cu–K": {"least_angstrom": 3.14, "mean_angstrom": 3.66, "film_atoms": 15, "film_atoms_near_the_least": 6, "near_means_within_angstrom": 0.35}, "Cu–Cl": {"least_angstrom": 2.54, "mean_angstrom": 3.5, "film_atoms": 15, "film_atoms_near_the_least": 4, "near_means_within_angstrom": 0.35}}, "in_the_top_angstrom_of_a_cell_of_the_bare_face": "1 Cl and 1 K", "area_angstrom2": 110.0, "film_principal_strains": [-0.0312, -0.0508], "angle_as_laid_between_film_shortest_in_plane_bond_and_face_shortest_repeat_degrees": 29.5, "k_mesh": [3, 2, 1], "electron_barrier_with_HSE06_edges_eV": 3.02, "ceramic_HSE06_gap_on_its_mesh_eV": 6.6, "barrier_range_over_the_middle_atoms_eV": 0.5, "barrier_definition": "The bulk's HSE06 conduction edge, lined up on the electrostatic potential at the slab's middle atoms, less the slab's r²SCAN+rVV10 Fermi level. The range is the span of those atoms' line-ups. That span is between single sites of a thin, relaxed slab, and isn't the mean's error. In 173 test designs the innermost atoms alone moved the mean by at most about 0.25 eV.", "bulk_HSE06_and_r2SCAN_edges_seconds_on_16_CPUs": 6, "crystals": ["Cu₃Au is indexed in Pm-3m, with a = 3.716 Å, as DFT relaxed it. It started from the Crystallography Open Database's entry 9013496, which PET-MAD relaxed first."], "structure_relaxed_by_PET_MAD": {"cell_angstrom": [[-8.818, 0.0, 0.0], [-4.409, -12.47, 0.0], [0.0, 0.0, 27.116]], "elements": ["K", "K", "K", "K", "Cl", "Cl", "Cl", "Cl", "K", "K", "K", "K", "Cl", "Cl", "Cl", "Cl", "K", "K", "K", "K", "Cl", "Cl", "Cl", "Cl", "K", "K", "K", "K", "Cl", "Cl", "Cl", "Cl", "Cu", "Cu", "Cu", "Cu", "Cu", "Cu", "Cu", "Cu", "Cu", "Cu", "Cu", "Cu", "Cu", "Cu", "Cu", "Au", "Au", "Au", "Au", "Au", "Cu", "Cu", "Cu", "Cu", "Cu", "Cu", "Cu", "Cu", "Cu", "Cu", "Cu", "Cu", "Cu", "Cu", "Cu", "Au", "Au", "Au", "Au", "Au", "Cu", "Cu", "Cu", "Cu", "Cu", "Cu", "Cu", "Cu", "Cu", "Cu", "Cu", "Cu", "Cu", "Cu", "Cu", "Au", "Au", "Au", "Au", "Au", "Cu", "Cu", "Cu", "Cu", "Cu", "Cu", "Cu", "Cu", "Cu", "Cu", "Cu", "Cu", "Cu", "Cu", "Cu", "Au", "Au", "Au", "Au", "Au"], "positions_angstrom": [[-6.615, -3.121, 5.544], [-2.206, -3.121, 5.544], [-6.615, -9.356, 5.544], [-11.024, -9.356, 5.544], [-6.611, -6.239, 5.5], [-11.02, -6.239, 5.5], [-2.202, -0.004, 5.5], [-6.611, -0.004, 5.5], [-8.818, -6.235, 7.645], [-4.409, -6.235, 7.645], [-4.409, 0.0, 7.645], [0.0, 0.0, 7.645], [-8.818, -3.118, 7.645], [-4.409, -3.118, 7.645], [-8.818, -9.353, 7.645], [-4.409, -9.353, 7.645], [-6.594, -3.15, 9.956], [-2.181, -3.153, 9.974], [-6.59, -9.369, 9.95], [-11.001, -9.37, 9.956], [-6.61, -6.267, 9.878], [-2.197, -6.262, 9.882], [-2.181, -0.022, 9.908], [-6.611, -0.019, 9.92], [-8.807, -6.301, 12.013], [-4.404, -6.258, 12.002], [-4.38, -0.052, 12.021], [-8.806, -0.044, 12.066], [-8.768, -3.241, 12.183], [-4.382, -3.198, 12.215], [-8.78, -9.378, 12.208], [-4.359, -9.312, 12.199], [-4.228, -3.903, 14.794], [-8.606, -1.444, 15.123], [-8.612, -11.441, 15.12], [-4.22, -8.912, 14.734], [-8.602, -6.466, 15.146], [-4.196, -6.373, 15.142], [-8.628, -3.92, 14.814], [-4.206, -1.396, 15.102], [-13.012, -11.385, 15.143], [-8.635, -8.934, 14.726], [-10.862, -5.168, 15.042], [-6.456, -2.674, 15.044], [-2.032, -0.185, 15.081], [-10.863, -10.164, 15.043], [-6.451, -7.669, 15.036], [-6.427, -5.188, 14.863], [-2.012, -2.664, 14.941], [-6.425, -0.181, 14.852], [-6.42, -10.178, 14.935], [-10.833, -7.648, 14.887], [-7.196, -3.915, 17.151], [-2.766, -1.449, 17.255], [-11.571, -11.422, 17.254], [-7.206, -8.891, 17.152], [-2.756, -6.448, 17.273], [-7.162, -6.399, 17.272], [-2.789, -3.949, 17.175], [-7.164, -1.427, 17.245], [-7.173, -11.39, 17.266], [-11.613, -8.936, 17.142], [-4.987, -5.177, 17.228], [-9.391, -2.685, 17.224], [-4.986, -0.188, 17.261], [-4.987, -10.159, 17.226], [-9.398, -7.669, 17.228], [-9.381, -5.16, 17.246], [-4.973, -2.701, 17.232], [-0.565, -0.188, 17.301], [-9.384, -10.142, 17.232], [-4.974, -7.688, 17.235], [-5.716, -6.427, 19.47], [-10.125, -3.933, 19.47], [-5.716, -1.439, 19.47], [-5.716, -11.415, 19.47], [-10.125, -8.921, 19.47], [-5.716, -3.933, 19.47], [-1.307, -1.439, 19.47], [-10.125, -11.415, 19.47], [-5.716, -8.921, 19.47], [-10.125, -6.427, 19.47], [-7.92, -5.18, 19.47], [-3.511, -2.686, 19.47], [-7.92, -0.192, 19.47], [-7.92, -10.168, 19.47], [-3.511, -7.674, 19.47], [-3.511, -5.18, 19.471], [-7.92, -2.686, 19.471], [-3.511, -0.192, 19.471], [-12.329, -10.168, 19.471], [-7.92, -7.674, 19.471], [-4.246, -3.933, 21.616], [-8.655, -1.439, 21.616], [-8.655, -11.415, 21.616], [-4.246, -8.921, 21.616], [-8.655, -6.427, 21.616], [-4.246, -6.427, 21.616], [-8.655, -3.933, 21.616], [-4.246, -1.439, 21.616], [-13.064, -11.415, 21.616], [-8.655, -8.921, 21.616], [-10.859, -5.18, 21.616], [-6.45, -2.686, 21.616], [-2.042, -0.192, 21.616], [-10.859, -10.168, 21.616], [-6.45, -7.674, 21.616], [-6.45, -5.18, 21.616], [-2.042, -2.686, 21.616], [-6.45, -0.192, 21.616], [-6.45, -10.168, 21.616], [-10.859, -7.674, 21.616]]}, "structure_relaxed_by_DFT": {"cell_angstrom": [[-8.818, 0.0, 0.0], [-4.409, -12.47, 0.0], [0.0, 0.0, 27.116]], "elements": ["K", "K", "K", "K", "Cl", "Cl", "Cl", "Cl", "K", "K", "K", "K", "Cl", "Cl", "Cl", "Cl", "K", "K", "K", "K", "Cl", "Cl", "Cl", "Cl", "K", "K", "K", "K", "Cl", "Cl", "Cl", "Cl", "Cu", "Cu", "Cu", "Cu", "Cu", "Cu", "Cu", "Cu", "Cu", "Cu", "Cu", "Cu", "Cu", "Cu", "Cu", "Au", "Au", "Au", "Au", "Au", "Cu", "Cu", "Cu", "Cu", "Cu", "Cu", "Cu", "Cu", "Cu", "Cu", "Cu", "Cu", "Cu", "Cu", "Cu", "Au", "Au", "Au", "Au", "Au", "Cu", "Cu", "Cu", "Cu", "Cu", "Cu", "Cu", "Cu", "Cu", "Cu", "Cu", "Cu", "Cu", "Cu", "Cu", "Au", "Au", "Au", "Au", "Au", "Cu", "Cu", "Cu", "Cu", "Cu", "Cu", "Cu", "Cu", "Cu", "Cu", "Cu", "Cu", "Cu", "Cu", "Cu", "Au", "Au", "Au", "Au", "Au"], "positions_angstrom": [[-6.615, -3.121, 5.544], [-2.206, -3.121, 5.544], [-6.615, -9.356, 5.544], [-11.024, -9.356, 5.544], [-6.611, -6.239, 5.5], [-11.02, -6.239, 5.5], [-2.202, -0.004, 5.5], [-6.611, -0.004, 5.5], [-8.818, -6.235, 7.645], [-4.409, -6.235, 7.645], [-4.409, 0.0, 7.645], [0.0, 0.0, 7.645], [-8.818, -3.118, 7.645], [-4.409, -3.118, 7.645], [-8.818, -9.353, 7.645], [-4.409, -9.353, 7.645], [-6.597, -3.148, 9.971], [-2.19, -3.15, 9.909], [-6.588, -9.371, 9.963], [-11.002, -9.37, 9.959], [-6.607, -6.265, 9.889], [-2.199, -6.264, 9.886], [-2.185, -0.018, 9.914], [-6.608, -0.019, 9.903], [-8.812, -6.275, 12.002], [-4.4, -6.255, 11.994], [-4.394, -0.052, 12.012], [-8.794, -0.057, 12.045], [-8.797, -3.218, 12.155], [-4.369, -3.195, 12.231], [-8.782, -9.372, 12.221], [-4.357, -9.318, 12.212], [-4.223, -3.894, 14.768], [-8.603, -1.433, 15.097], [-8.604, -11.431, 15.098], [-4.222, -8.898, 14.741], [-8.6, -6.454, 15.127], [-4.19, -6.362, 15.128], [-8.625, -3.915, 14.859], [-4.199, -1.388, 15.083], [-13.011, -11.376, 15.121], [-8.636, -8.925, 14.713], [-10.857, -5.162, 15.056], [-6.456, -2.668, 15.042], [-2.025, -0.173, 15.085], [-10.864, -10.151, 15.046], [-6.454, -7.658, 15.054], [-6.422, -5.174, 14.9], [-2.009, -2.662, 14.982], [-6.418, -0.172, 14.908], [-6.421, -10.158, 14.964], [-10.832, -7.646, 14.915], [-7.172, -3.916, 17.182], [-2.754, -1.44, 17.247], [-11.56, -11.413, 17.238], [-7.179, -8.894, 17.187], [-2.743, -6.439, 17.252], [-7.15, -6.4, 17.252], [-2.77, -3.941, 17.193], [-7.153, -1.425, 17.232], [-7.162, -11.391, 17.252], [-11.586, -8.923, 17.174], [-4.967, -5.17, 17.206], [-9.365, -2.68, 17.206], [-4.97, -0.182, 17.236], [-4.962, -10.154, 17.207], [-9.373, -7.667, 17.199], [-9.366, -5.159, 17.24], [-4.956, -2.693, 17.213], [-0.551, -0.184, 17.281], [-9.365, -10.14, 17.216], [-4.955, -7.682, 17.223], [-5.735, -6.431, 19.43], [-10.144, -3.937, 19.43], [-5.735, -1.443, 19.43], [-5.735, -11.42, 19.43], [-10.144, -8.925, 19.43], [-5.735, -3.937, 19.43], [-1.326, -1.443, 19.43], [-10.144, -11.419, 19.43], [-5.735, -8.925, 19.43], [-10.144, -6.431, 19.43], [-7.94, -5.184, 19.43], [-3.531, -2.69, 19.43], [-7.94, -0.196, 19.43], [-7.94, -10.172, 19.43], [-3.531, -7.678, 19.43], [-3.53, -5.184, 19.43], [-7.94, -2.69, 19.43], [-3.53, -0.196, 19.43], [-12.348, -10.172, 19.43], [-7.94, -7.678, 19.43], [-4.265, -3.937, 21.576], [-8.674, -1.443, 21.576], [-8.674, -11.42, 21.576], [-4.265, -8.925, 21.576], [-8.674, -6.431, 21.576], [-4.265, -6.431, 21.576], [-8.674, -3.937, 21.576], [-4.265, -1.443, 21.576], [-13.083, -11.419, 21.576], [-8.674, -8.925, 21.576], [-10.879, -5.184, 21.576], [-6.47, -2.69, 21.576], [-2.061, -0.196, 21.576], [-10.879, -10.172, 21.576], [-6.47, -7.678, 21.576], [-6.47, -5.184, 21.576], [-2.061, -2.69, 21.576], [-6.47, -0.196, 21.576], [-6.47, -10.172, 21.576], [-10.879, -7.678, 21.576]]}, "run_times": ["search of a film's placings with PET-MAD (112 atoms): 62 s on 16 vCPUs (Intel Xeon).", "r²SCAN+rVV10 relaxation of a slab, 5 runs (32 to 112 atoms): 22 to 239 s each on 16 vCPUs (AMD EPYC, Intel Xeon).", "r²SCAN+rVV10 levels of a slab (112 atoms): 93 s on 16 vCPUs (AMD EPYC)."]}